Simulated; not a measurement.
{"material": "Y₀.₅Bi₀.₅LuO₃/SrZrO₃ on Y₀.₅Bi₀.₅LuO₃(001)", "family": "junctions of perovskite oxides", "design": {"substrate": "Y0.5Bi0.5LuO3", "face": "001", "first": "Y0.5Bi0.5LuO3", "second": "SrZrO3"}, "junction": "Y₀.₅Bi₀.₅LuO₃/SrZrO₃ on Y₀.₅Bi₀.₅LuO₃(001)", "structure": "perovskite", "substrate": "Y₀.₅Bi₀.₅LuO₃", "face": "(001)", "method": {"program": "dft", "version": "0.2.0 for most permittivities and relaxations of superlattices", "settings": "PAW at 520 eV. Each layer is relaxed in r²SCAN as a strained bulk crystal. Its band edges are those of a dielectric-dependent hybrid, which is PBE0 with its share of exact exchange set once to the inverse of the layer's electronic permittivity in r²SCAN. r²SCAN adds the shifts from a finer k-mesh and from spin–orbit coupling. The potentials at the atoms of an r²SCAN superlattice line up the two layers, whose middles are held while the interfaces relax, and the barriers are the mean of its two interfaces'."}, "check_against_measurements": {"summary": "The barrier for holes was compared with five measured junctions (Schafranek et al., 2011; Treske et al., 2015; Baniecki et al., 2017; Kim et al., 2019; Hoffmann et al., 2026), which are too few for a verdict. Two of the five are photoemission values that their authors think 0.3 and 0.4 eV too small, and two more junctions were left out since laboratories disagree. Its mean error was 0.58 eV in a value, more than the measured values' mean size of 0.34 eV, and 0.43 eV in a change between two junctions, which beats predicting no change (0.73 eV) only through one of the five. Two barriers calculated as 1.1 eV were measured as 0.16 and 0.30 eV, and one calculated as −0.54 eV as 0.15 eV. HSE06, which hadn't been chosen beforehand, did better on the same five, with 0.37 eV in a value and 0.16 eV in a change. The barrier for electrons did worse than predicting no change, with a mean error of 1.2 eV on six junctions, whose values were derived from valence offsets and gaps, or from tunnelling fits that their authors call underestimates (Kim et al., 2017 and 2019; Cho et al., 2021). Alloys and the gaps are unchecked.", "properties": {"barrier for holes": {"bar": "missed, with too few cases, an error in a change of 0.43 eV, against a bar of 0.35 and 0.73 for predicting no change, and an error in a value of 0.58 eV, against a bar of 0.17", "least_change_taken_as_resolved": "0.75 eV"}}, "failed": {"barrier for electrons": "an error in a change of 0.83 eV, against a bar of 0.13 and 0.27 for predicting no change"}}, "warnings": "An alloy is one small ordered cell, the interfaces are undoped, and the atoms don't vibrate. Whether a layer could be grown, or would relax its strain, separate or take another structure, is untested. Each bulk layer keeps a centre of inversion, so a ferroelectric is calculated unpolarised. The superlattice's free planes can polarise. In five junctions with a titanate, barring their moves in the plane changed the r²SCAN line-up by up to 0.05 eV. Relaxed in the DFT code's r²SCAN, eleven alloys' lattice constants lay from 0.1% below to 0.8% above the interpolated ones, so an alloy's strains can be out by that much. Two B cations in equal amounts are in rock-salt order, whose gap may be far from a random alloy's. The layers share an AO plane at one interface and a BO₂ plane at the other, and the barriers are the mean of the two. Those planes leave no charge even where the cations' valences differ, so any electron gas is left out.", "definitions": "The barrier for electrons is the second layer's conduction edge less the first's, and that for holes is the first's valence edge less the second's. Of the four methods, the last is the result, and the only one that the check against measurements speaks of. The substrate only sets the lattice in the plane. Strain is positive under tension, against a lattice that in an alloy is interpolated linearly between calculated ones.", "barriers_from_the_first_layer_into_the_second_eV": {"r²SCAN": {"electrons": -0.322, "holes": 0.994}, "HSE06": {"electrons": -0.234, "holes": 1.188}, "dielectric-dependent hybrid": {"electrons": -0.158, "holes": 1.332}, "that hybrid with spin–orbit coupling": {"electrons": 0.442, "holes": 1.359}}, "calculated_alignment": "straddling (type I)", "layers": [{"material": "Y₀.₅Bi₀.₅LuO₃", "is_an_ordered_model_of_an_alloy": true, "strains_along_the_cell_vectors_in_the_plane_percent": [0.0, 0.0], "principal_strains_in_the_plane_percent": [0.0, 0.0], "strain_along_the_growth_percent": 0.03, "mean_bonds_A": {"Lu–O": 2.218}, "mean_B_O_B_angles_degrees": {"in the plane": 137.4, "across the plane": 133.8}, "electronic_permittivity_r2scan": 4.8, "share_of_exact_exchange": 0.208, "orbitals_of_the_edges_r2scan": {"valence": {"O 2p": 0.797, "Lu 4f": 0.051, "Bi 6s": 0.143}, "conduction": {"O 2s": 0.1, "O 2p": 0.195, "Lu 6s": 0.024, "Lu 5d": 0.126, "Y 4d": 0.056, "Bi 6p": 0.492}}, "gap_eV": {"r²SCAN": 3.61, "HSE06": 4.348, "dielectric-dependent hybrid": 4.757, "that hybrid with spin–orbit coupling": 4.124}, "structure_before_relaxing_A": {"symbols": ["O", "O", "O", "O", "O", "O", "O", "O", "O", "O", "O", "O", "Lu", "Lu", "Lu", "Lu", "Y", "Bi", "Y", "Bi"], "cell": [[5.819, 0.0, 0.0], [0.0, 5.819, 0.0], [0.0, 0.0, 8.229]], "positions": [[1.309275, 1.600225, -0.205733], [4.218775, 1.309275, 0.205733], [1.600225, 4.509725, -0.205733], [4.509725, 4.218775, 0.205733], [0.290939, 0.0, 2.05725], [2.618561, 2.9095, 2.05725], [1.309275, 1.600225, 4.320233], [4.218775, 1.309275, 3.908767], [1.600225, 4.509725, 4.320233], [4.509725, 4.218775, 3.908767], [-0.290939, 0.0, 6.17175], [3.200439, 2.9095, 6.17175], [0.0, 0.0, 0.0], [2.9095, 2.9095, 0.0], [0.0, 0.0, 4.1145], [2.9095, 2.9095, 4.1145], [2.9095, 0.0, 2.05725], [0.0, 2.9095, 2.05725], [2.9095, 0.0, 6.17175], [0.0, 2.9095, 6.17175]]}, "structure_after_relaxing_A": {"symbols": ["O", "O", "O", "O", "O", "O", "O", "O", "O", "O", "O", "O", "Lu", "Lu", "Lu", "Lu", "Y", "Bi", "Y", "Bi"], "cell": [[5.819, 0.0, 0.0], [0.0, 5.819, 0.0], [0.0, 0.0, 8.231553]], "positions": [[1.105264, 1.800941, 7.610192], [3.923597, 1.036503, 0.536292], [1.895403, 4.782497, 7.695261], [4.713736, 4.018059, 0.621361], [0.835762, 0.249055, 2.057888], [2.126365, 3.322471, 2.057888], [1.105264, 1.800941, 4.737137], [3.923597, 1.036503, 3.579484], [1.895403, 4.782497, 4.652069], [4.713736, 4.018059, 3.494416], [4.983238, -0.249055, 6.173665], [3.692635, 2.496529, 6.173665], [0.0, 0.0, -0.0], [2.9095, 2.9095, -0.0], [0.0, 0.0, 4.115776], [2.9095, 2.9095, 4.115776], [2.95836, -0.273356, 2.057888], [-0.072663, 2.717588, 2.057888], [2.86064, 0.273356, 6.173665], [0.072663, 3.101412, 6.173665]]}}, {"material": "SrZrO₃", "is_an_ordered_model_of_an_alloy": false, "strains_along_the_cell_vectors_in_the_plane_percent": [0.12, 0.12], "principal_strains_in_the_plane_percent": [0.12, 0.12], "strain_along_the_growth_percent": -0.18, "mean_bonds_A": {"Zr–O": 2.101}, "mean_B_O_B_angles_degrees": {"in the plane": 156.4, "across the plane": 155.4}, "electronic_permittivity_r2scan": 4.25, "share_of_exact_exchange": 0.236, "orbitals_of_the_edges_r2scan": {"valence": {"O 2p": 0.979, "Sr 5s": 0.009}, "conduction": {"O 2p": 0.023, "Zr 4d": 0.976}}, "gap_eV": {"r²SCAN": 4.282, "HSE06": 5.301, "dielectric-dependent hybrid": 5.931, "that hybrid with spin–orbit coupling": 5.924}, "structure_before_relaxing_A": {"symbols": ["O", "O", "O", "O", "O", "O", "O", "O", "O", "O", "O", "O", "Zr", "Zr", "Zr", "Zr", "Sr", "Sr", "Sr", "Sr"], "cell": [[5.819, 0.0, 0.0], [0.0, 5.819, 0.0], [0.0, 0.0, 8.214066]], "positions": [[1.309275, 1.600225, -0.205337], [4.218775, 1.309275, 0.205337], [1.600225, 4.509725, -0.205337], [4.509725, 4.218775, 0.205337], [0.290971, 0.0, 2.053516], [2.618529, 2.9095, 2.053516], [1.309275, 1.600225, 4.31237], [4.218775, 1.309275, 3.901696], [1.600225, 4.509725, 4.31237], [4.509725, 4.218775, 3.901696], [-0.290971, 0.0, 6.160549], [3.200471, 2.9095, 6.160549], [0.0, 0.0, 0.0], [2.9095, 2.9095, 0.0], [0.0, 0.0, 4.107033], [2.9095, 2.9095, 4.107033], [2.9095, 0.0, 2.053516], [0.0, 2.9095, 2.053516], [2.9095, 0.0, 6.160549], [0.0, 2.9095, 6.160549]]}, "structure_after_relaxing_A": {"symbols": ["O", "O", "O", "O", "O", "O", "O", "O", "O", "O", "O", "O", "Zr", "Zr", "Zr", "Zr", "Sr", "Sr", "Sr", "Sr"], "cell": [[5.819, 0.0, 0.0], [0.0, 5.819, 0.0], [0.0, 0.0, 8.204975]], "positions": [[1.254248, 1.656369, 7.881562], [4.163748, 1.253131, 0.323412], [1.655252, 4.565869, 7.881562], [4.564752, 4.162631, 0.323412], [0.435533, 0.104928, 2.051244], [2.473967, 3.014428, 2.051244], [1.254248, 1.656369, 4.4259], [4.163748, 1.253131, 3.779075], [1.655252, 4.565869, 4.4259], [4.564752, 4.162631, 3.779075], [5.383467, -0.104928, 6.153731], [3.345033, 2.804572, 6.153731], [0.0, 0.0, -0.0], [2.9095, 2.9095, -0.0], [0.0, 0.0, 4.102487], [2.9095, 2.9095, 4.102487], [2.945628, -0.168228, 2.051244], [-0.036128, 2.741272, 2.051244], [2.873372, 0.168228, 6.153731], [0.036128, 3.077728, 6.153731]]}}], "superlattice": {"thicknesses_A": {"SrZrO₃": 22.6, "Y₀.₅Bi₀.₅LuO₃": 26.8}, "atoms_held": [1, 3, 6, 8, 11, 14, 17, 20, 23, 26, 29, 31, 34, 36, 39, 42, 45, 48, 51, 53, 56, 59, 63, 66, 70, 73, 76, 79, 82, 85, 89, 92, 95, 98, 102, 105, 108, 111, 115, 118], "structure_before_relaxing_A": {"symbols": ["O", "O", "O", "O", "O", "O", "O", "O", "O", "O", "O", "O", "O", "O", "O", "O", "O", "O", "O", "O", "O", "O", "O", "O", "O", "O", "O", "O", "O", "O", "O", "O", "O", "Zr", "Zr", "Zr", "Zr", "Zr", "Zr", "Zr", "Zr", "Zr", "Zr", "Zr", "Sr", "Sr", "Sr", "Sr", "Sr", "Sr", "Sr", "Sr", "Sr", "Sr", "Sr", "O", "O", "O", "O", "O", "O", "O", "O", "O", "O", "O", "O", "O", "O", "O", "O", "O", "O", "O", "O", "O", "O", "O", "O", "O", "O", "O", "O", "O", "O", "O", "O", "O", "O", "O", "O", "O", "O", "O", "Lu", "Lu", "Lu", "Lu", "Lu", "Lu", "Lu", "Lu", "Lu", "Lu", "Lu", "Lu", "Lu", "Y", "Y", "Y", "Bi", "Bi", "Bi", "Y", "Y", "Y", "Y", "Bi", "Bi", "Bi"], "cell": [[5.819, 0.0, 0.0], [0.0, 5.819, 0.0], [0.0, 0.0, 49.316228]], "positions": [[1.254248, 1.656369, 48.992816], [1.254248, 1.656369, 7.881562], [1.254248, 1.656369, 16.086537], [4.163748, 1.253131, 8.528387], [4.163748, 1.253131, 16.733362], [1.655252, 4.565869, 48.992816], [1.655252, 4.565869, 7.881562], [1.655252, 4.565869, 16.086537], [4.564752, 4.162631, 8.528387], [4.564752, 4.162631, 16.733362], [0.435533, 0.104928, 2.051244], [0.435533, 0.104928, 10.256219], [0.435533, 0.104928, 18.461194], [2.473967, 3.014428, 2.051244], [2.473967, 3.014428, 10.256219], [2.473967, 3.014428, 18.461194], [1.254248, 1.656369, 4.4259], [1.254248, 1.656369, 12.630875], [1.254248, 1.656369, 20.83585], [4.163748, 1.253131, 3.779075], [4.163748, 1.253131, 11.98405], [4.163748, 1.253131, 20.189025], [1.655252, 4.565869, 4.4259], [1.655252, 4.565869, 12.630875], [1.655252, 4.565869, 20.83585], [4.564752, 4.162631, 3.779075], [4.564752, 4.162631, 11.98405], [4.564752, 4.162631, 20.189025], [5.383467, 5.714072, 6.153731], [5.383467, 5.714072, 14.358706], [3.345033, 2.804572, 6.153731], [3.345033, 2.804572, 14.358706], [3.345033, 2.804572, 22.563681], [-0.0, -0.0, 0.0], [-0.0, -0.0, 8.204975], [-0.0, -0.0, 16.40995], [2.9095, 2.9095, 8.204975], [2.9095, 2.9095, 16.40995], [-0.0, -0.0, 4.102487], [-0.0, -0.0, 12.307462], [-0.0, -0.0, 20.512437], [2.9095, 2.9095, 4.102487], [2.9095, 2.9095, 12.307462], [2.9095, 2.9095, 20.512437], [2.945628, 5.650772, 2.051244], [2.945628, 5.650772, 10.256219], [2.945628, 5.650772, 18.461194], [5.782872, 2.741272, 2.051244], [5.782872, 2.741272, 10.256219], [5.782872, 2.741272, 18.461194], [2.873372, 0.168228, 6.153731], [2.873372, 0.168228, 14.358706], [0.036128, 3.077728, 6.153731], [0.036128, 3.077728, 14.358706], [0.036128, 3.077728, 22.563681], [1.105264, 1.800941, 24.000209], [1.105264, 1.800941, 32.231762], [1.105264, 1.800941, 40.463315], [3.923597, 1.036503, 25.157862], [3.923597, 1.036503, 33.389415], [3.923597, 1.036503, 41.620968], [3.923597, 1.036503, 0.536292], [1.895403, 4.782497, 24.085278], [1.895403, 4.782497, 32.316831], [1.895403, 4.782497, 40.548384], [4.713736, 4.018059, 25.242931], [4.713736, 4.018059, 33.474484], [4.713736, 4.018059, 41.706037], [4.713736, 4.018059, 0.621361], [0.835762, 0.249055, 26.679458], [0.835762, 0.249055, 34.911011], [0.835762, 0.249055, 43.142564], [2.126365, 3.322471, 26.679458], [2.126365, 3.322471, 34.911011], [2.126365, 3.322471, 43.142564], [1.105264, 1.800941, 29.358707], [1.105264, 1.800941, 37.59026], [1.105264, 1.800941, 45.821813], [3.923597, 1.036503, 28.201054], [3.923597, 1.036503, 36.432607], [3.923597, 1.036503, 44.66416], [1.895403, 4.782497, 29.273639], [1.895403, 4.782497, 37.505192], [1.895403, 4.782497, 45.736745], [4.713736, 4.018059, 28.115986], [4.713736, 4.018059, 36.347539], [4.713736, 4.018059, 44.579092], [4.983238, 5.569945, 22.563682], [4.983238, 5.569945, 30.795235], [4.983238, 5.569945, 39.026788], [4.983238, 5.569945, 47.258341], [3.692635, 2.496529, 30.795235], [3.692635, 2.496529, 39.026788], [3.692635, 2.496529, 47.258341], [-0.0, -0.0, 24.62157], [-0.0, -0.0, 32.853123], [-0.0, -0.0, 41.084676], [2.9095, 2.9095, 24.62157], [2.9095, 2.9095, 32.853123], [2.9095, 2.9095, 41.084676], [2.9095, 2.9095, 0.0], [-0.0, -0.0, 28.737346], [-0.0, -0.0, 36.968899], [-0.0, -0.0, 45.200452], [2.9095, 2.9095, 28.737346], [2.9095, 2.9095, 36.968899], [2.9095, 2.9095, 45.200452], [2.95836, 5.545644, 26.679458], [2.95836, 5.545644, 34.911011], [2.95836, 5.545644, 43.142564], [5.746337, 2.717588, 26.679458], [5.746337, 2.717588, 34.911011], [5.746337, 2.717588, 43.142564], [2.86064, 0.273356, 22.563682], [2.86064, 0.273356, 30.795235], [2.86064, 0.273356, 39.026788], [2.86064, 0.273356, 47.258341], [0.072663, 3.101412, 30.795235], [0.072663, 3.101412, 39.026788], [0.072663, 3.101412, 47.258341]]}, "structure_after_relaxing_A": {"symbols": ["O", "O", "O", "O", "O", "O", "O", "O", "O", "O", "O", "O", "O", "O", "O", "O", "O", "O", "O", "O", "O", "O", "O", "O", "O", "O", "O", "O", "O", "O", "O", "O", "O", "Zr", "Zr", "Zr", "Zr", "Zr", "Zr", "Zr", "Zr", "Zr", "Zr", "Zr", "Sr", "Sr", "Sr", "Sr", "Sr", "Sr", "Sr", "Sr", "Sr", "Sr", "Sr", "O", "O", "O", "O", "O", "O", "O", "O", "O", "O", "O", "O", "O", "O", "O", "O", "O", "O", "O", "O", "O", "O", "O", "O", "O", "O", "O", "O", "O", "O", "O", "O", "O", "O", "O", "O", "O", "O", "O", "Lu", "Lu", "Lu", "Lu", "Lu", "Lu", "Lu", "Lu", "Lu", "Lu", "Lu", "Lu", "Lu", "Y", "Y", "Y", "Bi", "Bi", "Bi", "Y", "Y", "Y", "Y", "Bi", "Bi", "Bi"], "cell": [[5.819, 0.0, 0.0], [0.0, 5.819, 0.0], [0.0, 0.0, 49.316228]], "positions": [[1.122658, 1.706865, 48.770579], [1.254248, 1.656369, 7.881562], [1.255825, 1.652891, 16.100402], [4.163748, 1.253131, 8.528387], [4.16823, 1.256985, 16.735018], [1.803919, 4.780111, 48.802813], [1.655252, 4.565869, 7.881562], [1.649986, 4.558651, 16.077524], [4.564752, 4.162631, 8.528387], [4.559471, 4.163448, 16.724547], [0.425909, 0.124362, 2.014451], [0.435533, 0.104928, 10.256219], [0.452373, 0.077081, 18.471886], [2.449994, 3.04562, 2.078287], [2.473967, 3.014428, 10.256219], [2.462885, 3.04024, 18.479405], [1.248359, 1.645812, 4.417531], [1.254248, 1.656369, 12.630875], [1.343377, 1.601727, 20.902313], [4.158281, 1.243535, 3.788061], [4.163748, 1.253131, 11.98405], [4.219635, 1.272503, 20.082202], [1.648389, 4.566479, 4.43277], [1.655252, 4.565869, 12.630875], [1.776374, 4.65484, 20.98801], [4.568833, 4.152023, 3.789385], [4.564752, 4.162631, 11.98405], [4.648927, 4.121364, 20.138378], [5.382892, 5.715777, 6.149833], [5.383467, 5.714072, 14.358706], [3.339992, 2.802676, 6.157599], [3.345033, 2.804572, 14.358706], [3.500278, 2.560291, 22.487412], [-0.075912, -0.043838, -0.042134], [0.0, 0.0, 8.204975], [0.002308, -0.008881, 16.418655], [2.9095, 2.9095, 8.204975], [2.907882, 2.910508, 16.417169], [-0.008294, -0.01663, 4.101073], [0.0, 0.0, 12.307462], [-0.03055, 0.018911, 20.538355], [2.901295, 2.903426, 4.097075], [2.9095, 2.9095, 12.307462], [2.971735, 2.939259, 20.533906], [2.903386, 5.64156, 2.095004], [2.945628, 5.650772, 10.256219], [2.94366, 5.661917, 18.460407], [5.797725, 2.687535, 2.121278], [5.782872, 2.741272, 10.256219], [5.788845, 2.722084, 18.416058], [2.871118, 0.16832, 6.158822], [2.873372, 0.168228, 14.358706], [0.030479, 3.070786, 6.160024], [0.036128, 3.077728, 14.358706], [0.082365, 3.159196, 22.527232], [1.273529, 1.638203, 23.95812], [1.105264, 1.800941, 32.231762], [1.109204, 1.797041, 40.457086], [3.924846, 0.976863, 25.084839], [3.923597, 1.036503, 33.389415], [3.941038, 1.048133, 41.625498], [4.048839, 1.048478, 0.303421], [1.845943, 4.70203, 24.006386], [1.895403, 4.782497, 32.316831], [1.891324, 4.776862, 40.534944], [4.80397, 3.936171, 25.100149], [4.713736, 4.018059, 33.474484], [4.695445, 4.037169, 41.725097], [4.825931, 3.981521, 0.296273], [0.837587, 0.226858, 26.676433], [0.835762, 0.249055, 34.911011], [0.872846, 0.258427, 43.142247], [2.133422, 3.336431, 26.656863], [2.126365, 3.322471, 34.911011], [2.12461, 3.326723, 43.143872], [1.111946, 1.800401, 29.357388], [1.105264, 1.800941, 37.59026], [1.175587, 1.754649, 45.898502], [3.907457, 1.041943, 28.190673], [3.923597, 1.036503, 36.432607], [4.005557, 1.074915, 44.627016], [1.871197, 4.772103, 29.284736], [1.895403, 4.782497, 37.505192], [1.964784, 4.809327, 45.731886], [4.67998, 4.05837, 28.028316], [4.713736, 4.018059, 36.347539], [4.731001, 4.02904, 44.587257], [5.048783, 5.650224, 22.491372], [4.975457, 5.566179, 30.786017], [4.983238, 5.569945, 39.026788], [5.041071, 5.610264, 47.269091], [3.693971, 2.502537, 30.784972], [3.692635, 2.496529, 39.026788], [3.688581, 2.503155, 47.223672], [0.042567, 0.020028, 24.610079], [0.0, 0.0, 32.853123], [0.012124, -0.001063, 41.086874], [2.895295, 2.890117, 24.581613], [2.9095, 2.9095, 32.853123], [2.90162, 2.910898, 41.090362], [2.95324, 2.940686, -0.013984], [-0.007838, 0.012272, 28.724218], [0.0, 0.0, 36.968899], [0.056414, -0.007476, 45.187882], [2.910394, 2.918986, 28.723303], [2.9095, 2.9095, 36.968899], [2.905696, 2.910894, 45.187659], [2.964926, 5.557824, 26.664164], [2.95836, 5.545644, 34.911011], [2.99886, 5.545244, 43.155974], [5.761726, 2.748875, 26.632583], [5.746337, 2.717588, 34.911011], [5.721295, 2.709315, 43.144238], [2.794976, 0.322556, 22.620688], [2.853173, 0.277155, 30.787509], [2.86064, 0.273356, 39.026788], [2.851055, 0.307257, 47.284388], [0.083368, 3.104251, 30.794731], [0.072663, 3.101412, 39.026788], [0.044509, 3.052565, 47.33748]]}}, "run_times": ["r²SCAN relaxation of a strained layer in the DFT code, 4 runs (20 atoms): 29 to 277 s each on 16 vCPUs (AMD EPYC, Intel Xeon).", "r²SCAN bands and permittivity of a strained layer in the DFT code, 2 runs (20 atoms): 101 to 109 s each on 16 vCPUs (AMD EPYC).", "r²SCAN, HSE06, dielectric-dependent hybrid and spin–orbit levels of a strained layer in the DFT code, 2 runs (20 atoms): 139 to 231 s each on 16 vCPUs (AMD EPYC, Intel Xeon).", "r²SCAN relaxation of the superlattice (120 atoms): 420 s on 16 vCPUs (Intel Xeon)."]}